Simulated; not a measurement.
{"formula": "MgSnN2", "space_group": "Pna2_1", "property": "vacancy", "of": {"defect": "Mg vacancy", "charge": 0}, "method": {"name": "r²SCAN supercell, relaxed in a fixed cell", "program": "dft", "known_error": "In 25 pure metals the vacancy's energy was 0.3 eV from the measured one on average and up to 1.1 eV off, and five vacancies other than O's in compounds with a gap were 0.2 to 1.1 eV too low; no alloy or metallic compound was checked, and of magnetic compounds only two oxides, whose O vacancies were 0.3 and 0.9 eV too high."}, "notes": ["It is in a supercell of 64 atoms that repeats every 10.6 Å.", "In the compound the chemical potential of Mg is at most its element's, and wherever it is lower, the vacancy costs less by as much.", "Only the neutral defect was calculated, though in a crystal with a gap a charged one may cost less.", "The values leave out spin–orbit coupling.", "The remaining notes are on the crystal's structure and ground state.", "The gap in r²SCAN is typically 20 to 30% too narrow, by our tests."], "caution": "Some of these results are doubtful; see the notes after them.", "values": {"formation_energy_with_its_atom_put_in_its_element_eV": 7.19, "the_same_with_no_atom_moved_eV": 7.7, "element_as": "hcp Mg (space group P6_3/mmc)", "change_of_net_moment_muB": 2.0}, "structure": {"cell": {"a": 5.913, "b": 6.878, "c": 5.477}, "sites": [["Mg", "4a", 0.0831, 0.1246, 0], ["Sn", "4a", 0.0834, 0.6257, 0.0029], ["N", "4a", 0.0788, 0.6221, 0.382], ["N", "4a", 0.0852, 0.1276, 0.3843]], "relaxed_in": "r²SCAN", "starting_structure": "a calculated one from the Materials Project"}, "ground_state": {"method": "r²SCAN", "program": "dft", "energy_above_hull_meV_per_atom": 0, "magnetic_order": "none"}, "notes_on_the_results": {"notes": ["Relaxing moves the nearest atoms: 4 N by 0.12 to 0.28 Å outwards.", "The crystal's gap in r²SCAN is 1.58 eV, and the vacancy leaves 1.0 electrons in it, about 0.4 eV above the valence band, and 2.0 empty states in it, about 0.8 eV above the valence band. Further filled levels lie up to about 0.2 eV above the valence band.", "Many real oxides, nitrides and halides trap a hole on one or two anions beside a cation's vacancy, and a functional without exact exchange tends to spread it. So such a vacancy's empty levels may lie much deeper in the gap, and nothing here shows that it is a shallow acceptor.", "A learned potential (PET-OMat) gave DFT its first guess. It also pushed the atoms around this vacancy to look for other minima, and the lowest that it reached in that way led DFT to a higher form. Four further starting structures for DFT had a new bond between two of the vacancy's anions. Those gave no clearly lower form. Also relaxed: the same site from a pushed guess, 0.06 eV higher (its largest move is N's 1.59 Å, its shortest new contact is N–N at 1.11 Å and its highest filled level lies about 0.3 eV above the valence band); the same site from a starting structure with bonded anions, 0.63 eV higher (its largest move is N's 2.38 Å, its shortest new contact is N–N at 1.22 Å and its highest filled level lies about 0.9 eV above the valence band); the same site from a starting structure with bonded anions, 0.78 eV higher (its largest move is N's 2.15 Å, its shortest new contact is N–N at 1.23 Å and its highest filled level lies about 1.0 eV above the valence band); the same site from a starting structure with bonded anions, 0.84 eV higher; the same site from a starting structure with bonded anions, 1.25 eV higher."]}, "run_times": {"this_property": ["The learned potential PET-OMat, relaxations of a supercell with a vacancy (63 atoms, 1 defect position): 40 s on 16 vCPUs (AMD EPYC).", "r²SCAN relaxation in a fixed cell, 10 runs (8 k-points): from 19 s (64 atoms, 5 steps) to 2.1 min (63 atoms, spin-polarised, 13 steps) on 16 vCPUs (AMD EPYC), summing to 9.2 min.", "r²SCAN single point, 17 runs (63 atoms): from 24 s (8 k-points, spin-polarised) to 74 s (3×3×3 k-mesh, spin-polarised) on 16 vCPUs (AMD EPYC), summing to 11 min.", "r²SCAN single point, 2 runs (16 atoms): 9 s (32 k-points) and 29 s (108 k-points) on 4 vCPUs (Intel Xeon).", "Together these used 5.5 vCPU-hours.", "Its runs, timed or not, include those on the perfect crystal, but not any shared ones behind its element's energy."]}}